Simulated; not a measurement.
{"formula": "Sr2AgCuSe2F2", "space_group": "P-4m2", "property": "electric field gradients and quadrupole couplings", "method": {"name": "r²SCAN", "program": "dft", "known_error": "In our tests on 74 crystals, 83 quadrupole couplings of various elements lay typically 10% from the measured ones, and within 25% four times in five, though small ones can be far off."}, "notes": ["The gradients are for atoms at rest. Vzz is the tensor's principal value of largest size. A coupling is the size of eQVzz/h, for the isotope's tabulated quadrupole moment Q (Stone, IAEA, INDC(NDS)-0833, 2021). A site's number counts its element's sites in the structure's order.", "The remaining notes are on the crystal's structure and ground state.", "r²SCAN puts Cu's and Ag's filled d levels too high, so such a compound's gap is typically 0.6 to 1.1 eV too narrow, and can close."], "structure": {"cell": {"a": 4.11, "c": 9.107}, "sites": [["Ag", "1a", 0, 0, 0], ["Sr", "2g", 0, 0.5, 0.3463], ["Cu", "1b", 0.5, 0.5, 0], ["Se", "2g", 0, 0.5, 0.815], ["F", "1c", 0.5, 0.5, 0.5], ["F", "1d", 0, 0, 0.5]], "relaxed_in": "r²SCAN", "starting_structure": "a calculated one from the Open Quantum Materials Database"}, "values": {"sites": {"Ag": {"Vzz_1e21_V_per_m2": -1.12, "asymmetry": 0.0}, "Sr": {"Vzz_1e21_V_per_m2": 2.06, "asymmetry": 0.03, "isotope": "87Sr", "quadrupole_coupling_size_MHz": 15.2, "highest_NQR_line_MHz": 2.54}, "Cu": {"Vzz_1e21_V_per_m2": -0.48, "asymmetry": 0.0, "Vzz_axis": "along c", "isotope": "63Cu", "quadrupole_coupling_size_MHz": 2.57, "highest_NQR_line_MHz": 1.29}, "Se": {"Vzz_1e21_V_per_m2": 5.31, "asymmetry": 0.33}, "F1": {"Vzz_1e21_V_per_m2": 0.49, "asymmetry": 0.0}, "F2": {"Vzz_1e21_V_per_m2": 0.47, "asymmetry": 0.0}}}, "ground_state": {"method": "r²SCAN", "program": "dft", "energy_above_hull_meV_per_atom": 29, "magnetic_order": "none"}, "notes_on_the_results": {"notes": ["By Löwdin's projections, Cu's d orbitals hold 9.88 electrons, and dxy + dx²−y² − (dxz + dyz)/2 − dz² is +0.01, with z along the axis of Vzz. These counts move charge from anions to cations, so they compare only between sites with like neighbours, and to about 0.03 electron. A positive imbalance makes Vzz more positive, but uneven p orbitals, which aren't counted, often outweigh it."]}, "run_times": {"this_property": ["r²SCAN single point with electric field gradients (8 atoms, 256 k-points): 13 s on 4 vCPUs (AMD EPYC).", "r²SCAN single point (8 atoms, 256 k-points): 22 s on 4 vCPUs (AMD EPYC).", "Together these used 2.3 vCPU-minutes."]}}